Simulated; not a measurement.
{"formula": "CsVS3", "space_group": "P-1", "property": "relaxed structure and formation energy", "method": {"name": "r²SCAN+rVV10", "program": "dft"}, "notes": ["A learned potential took the relaxation's first steps, and DFT finished it. No distortion of lower symmetry was looked for, except any that an order of spins or orbitals brings, so the crystal may be unstable against one.", "The hull is built from a list of measured and predicted phases of these elements, in the same method. Most of those were relaxed by a learned potential and then loosely by DFT, which in a few left the potential's cell as it was.", "In our tests the cohesive energies of 22 transition metals missed by 0.4 eV per atom on average, and a compound carries its elements' errors in proportion.", "A label such as S1 counts that element's sites, in the structure's order.", "The formation energy is relative to bcc Cs, bcc V and orthorhombic S₈.", "Its gap is called direct or indirect in the zone of the magnetic cell, which is twice as large as the crystal's primitive cell and folds its bands.", "Without a U, the gap in r²SCAN+rVV10 of a compound with moments on an open d shell can be several times too narrow.", "r²SCAN+rVV10 can choose the wrong magnetic order, or give one to a crystal that really has none."], "caution": "Some of these results are doubtful; see the notes after them.", "values": {"formation_energy_eV_per_atom": -1.191, "energy_above_hull_meV_per_atom": 13, "cohesive_energy_eV_per_atom": 4.18, "band_gap_eV": 0.55, "gap_is_direct": false, "least_direct_gap_eV": 0.65, "density_g_per_cm3": 3.46, "volume_Å3_per_atom": 26.91, "magnetic_order": "antiferromagnetic", "kind_of_order_is_decided_in_this_method": true, "net_moment_μB_per_formula_unit": 0.0, "dimensions_of_bonding": 3, "is_polar": false, "nearest_neighbours_Å": {"S–S": 2.13, "V–S": 2.2, "Cs–S": 3.37}, "neighbours": {"Cs": "8 S at 3.37 to 3.79 Å [1 more S at 4.31 Å]", "V": "5 S at 2.20 to 2.42 Å [VS₅ trigonal bipyramid]", "S1": "1 S at 2.13 Å, 1 V at 2.34 Å (S–S–V 116°) and 3 Cs (1 at 3.45, 1 at 3.53 and 1 at 3.66 Å)", "S2": "2 V at 2.21 and 2.30 Å (86° apart) and 2 Cs at 3.37 and 3.49 Å", "S3": "2 V at 2.20 and 2.42 Å (85° apart) and 3 Cs (1 at 3.54, 1 at 3.58 and 1 at 3.79 Å)"}, "shortest_distances_of_other_pairs_Å": {"V–V": 3.07, "Cs–Cs": 3.97}, "lowest_mixture_of_other_formulas": [{"formula": "Cs3VS4", "space_group": "Pnma", "share_of_atoms": 0.533, "formation_energy_eV_per_atom": -1.453, "structure_is_from": "the Materials Project"}, {"formula": "VS4", "space_group": "C2/c", "share_of_atoms": 0.25, "formation_energy_eV_per_atom": -0.661, "structure_is_from": "the Materials Project"}, {"formula": "V5S8", "space_group": "C2/m", "share_of_atoms": 0.217, "formation_energy_eV_per_atom": -1.218, "structure_is_from": "the Materials Project"}], "energy_above_that_mixture_meV_per_atom": 13}, "structure": {"cell": {"a": 5.951, "b": 7.106, "c": 7.898, "alpha": 119.55, "beta": 92.06, "gamma": 108.02}, "sites": [["Cs", "2i", 0.2911, 0.294, 0.1401], ["V", "2i", 0.2237, 0.937, 0.5038], ["S", "2i", 0.1624, 0.6516, 0.5833], ["S", "2i", 0.1658, 0.2654, 0.6911], ["S", "2i", 0.4012, 0.905, 0.2566]], "relaxed_in": "r²SCAN+rVV10", "before_relaxation": {"source": "a calculated one from the Alexandria database", "space_group": "P-1", "cell": {"a": 5.994, "b": 7.309, "c": 7.882, "alpha": 106.45, "beta": 102.65, "gamma": 110.07}, "sites": [["Cs", "2i", 0.2166, 0.342, 0.1567], ["V", "2i", 0.2187, 0.934, 0.5009], ["S", "2i", 0.1772, 0.6381, 0.5765], ["S", "2i", 0.2072, 0.2304, 0.6749], ["S", "2i", 0.365, 0.9488, 0.2685]]}}, "notes_on_the_results": {"notes": ["The crystal's relaxation moved far from the starting structure.", "Through its 5 S, V shares edges with 2 V. That count leaves out Cs.", "Another structure of this formula, one from Alexandria in space group P-1 too, lies 4 meV per atom above the crystal, which counts as a tie, and its volume is about 2% larger."], "on_the_method": {"known_error": "On compounds with a large volume per atom in our tests, it missed measured formation enthalpies by 0.06 eV per atom and volumes by 1.7% on average. Its competing phases and elements may have used any of our builds. Put on one zero, their energies agreed within 0.13 meV per atom in nine of ten, but about one magnetic run in fifty ended in another state."}}, "run_times": {"relaxation_and_ground_state": ["The learned potential PET-OMat, first guess at the structure, which DFT may not use (10 atoms): 6 s on 4 vCPUs (Intel Xeon).", "r²SCAN+rVV10 single point, 31 runs (spin-polarised): from 6 s (10 atoms, 60 k-points, light settings) to 45 s (20 atoms, 90 k-points) on 16 vCPUs, summing to 6.5 min.", "r²SCAN+rVV10 single point (10 atoms, 60 k-points, light settings): 10 s on 4 vCPUs (Intel Xeon).", "r²SCAN+rVV10 relaxation, 3 runs (spin-polarised): from 17 s (10 atoms, 80 k-points, 2 steps) to 62 s (20 atoms, 90 k-points, 6 steps) on 16 vCPUs (Intel Xeon), summing to 1.9 min.", "r²SCAN+rVV10 single point (10 atoms, 60 k-points, spin-polarised, light settings): 39 s on 16 vCPUs (Intel Xeon).", "r²SCAN+rVV10 single point with band energies, 2 runs (20 atoms, 90 k-points, spin-polarised): 35 s (bands at 30 k-points) and 1.8 min (bands at 140 k-points) on 16 vCPUs (Intel Xeon).", "Together these used 3.1 vCPU-hours."]}}